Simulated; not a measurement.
{"formula": "RbCePo2", "space_group": "P6_3/mmc", "property": "magnetic ordering temperature, exchange couplings and magnons", "method": {"name": "r²SCAN linear response, with a classical Monte Carlo", "program": "The DFT code and UppASD 6.0.2", "known_error": "Our tests had too few crystals with such spins to give its error."}, "notes": ["These values belong to the calculated collinear order, which may well not be the real one, and another order would have others.", "The spins are turned slightly, with all the electrons free to relax, and the energy is mapped on E = −Σ J e·e over pairs of unit vectors, so a positive J favours parallel spins.", "The response is on a k-mesh of 30 points, with 172 empty bands and a smearing of 0.05 eV.", "The Curie–Weiss temperature is much rougher than an ordering temperature, and can have the wrong sign where couplings compete.", "With the same couplings, quantum spins S would have mean-field and Curie–Weiss temperatures (S + 1)/S times as large as these classical ones.", "The remaining notes are on the crystal's structure and ground state.", "Nearly all the compounds of Po from which the hull is built are copies of like elements' compounds, so a missing competing phase is likelier than usual.", "r²SCAN leaves the 4f electron of trivalent Ce at the Fermi level, which can make an insulator a metal. A partly filled 4f shell has several states in r²SCAN, and a calculation can end in one that is up to 0.1 eV per atom above the lowest.", "r²SCAN+rVV10 can choose the wrong magnetic order, or give one to a crystal that really has none."], "caution": "Some of these results are doubtful; see the notes after them.", "structure": {"cell": {"a": 4.728, "c": 17.349}, "sites": [["Rb", "2c", "1/3", "2/3", 0.25], ["Ce", "2a", 0, 0, 0], ["Po", "4f", "1/3", "2/3", 0.6051]], "relaxed_in": "r²SCAN+rVV10", "starting_structure": "a calculated one, made by putting other elements into a structure from the Materials Project or the Crystallography Open Database, with its cell estimated from like compounds, by learned potentials and a fit to DFT's volumes"}, "values": {"neel_temperature_K": null}, "ground_state": {"method": "r²SCAN+rVV10", "program": "dft", "energy_above_hull_meV_per_atom": 0, "magnetic_order": "antiferromagnetic", "kind_of_order_is_decided_in_this_method": false}, "notes_on_the_results": {"notes": ["Because of the f moments of Ce, none of the figures below is given as a value.", "In this calculation it is an insulator. Its spins are Ce 1.01 μB, with what they induce around them. Spin–orbit coupling is left out, and the functional describes the f moments of Ce badly, so what follows may be far from the truth.", "The chief couplings in meV, each with the first atom's number of such neighbours and how their spins lie: Ce–Ce −0.36 (6 at 4.73 Å, 67% opposed), −0.03 (2 at 8.67 Å, opposed), −0.06 (6 at 9.46 Å, parallel).", "All of one atom's couplings add up to: Ce +0.52 meV. In such a sum each counts as positive where it favours this order. The model fades them out between 7 and 14 Å, and each sum is of the faded ones, though the chief couplings are given whole. Pairs that the crystal's symmetry relates have different couplings in this order, which no Heisenberg model on a rigid lattice would give. The couplings are therefore averaged, and then add up to: Ce +0.49 meV. In the model, parallel spins lie 1.5 meV per spin above this order, with the structure held.", "Cooled in UppASD, the model ends in a spiral or canted state, 0.39 meV per spin below this order. That gain is 61.1% of the cooled state's energy. In that state the Ce–Ce pairs at 4.73 Å that are parallel in this order have a mean cosine of −0.50, and the Ce–Ce pairs at 4.73 Å that are opposed in this order have a mean cosine of −0.50. That is for the averaged couplings. With those that were calculated, a small turn lowers this order's energy markedly, so a canted state or another order may lie lower.", "In a classical Monte Carlo (UppASD) the cooled state orders at 2.3 K, against 4.9 K in mean field. That state isn't the collinear order that was calculated. Couplings from small turns may not hold so far from the calculated order, so they suggest only that turning some spins would lower it. In one direction its order has next to no stiffness, since its layers or chains are hardly coupled or since couplings cancel, and a lone layer or chain of such spins never quite orders. So the Monte Carlo's figure is only an estimate: the temperature at which the order spreads across the finite sample that was simulated, or across one of its layers. Whether and where the real crystal orders would depend on its anisotropy and on quantum fluctuations, which are left out. The Curie–Weiss temperature is −9.4 K for these classical spins.", "In our tests this response put near neighbours' couplings up to about 4 meV too far in favour of the order that it started from. With couplings as weak as these, that can decide whether the order is stable, and raise its temperature and its magnons' energies and speeds.", "The remaining notes are on the crystal's structure and ground state.", "Two compounds that might be among its lowest competing phases, Ce₅Po₃ (structure by analogy, space group Pnma, with 32 atoms in its primitive cell) and Ce₁₀Po₁₉ (structure by analogy, space group P4_2/n, with 58 atoms in its primitive cell), went uncalculated, so the energy above the hull may be too low.", "The magnetic order is undecided, since the states that were compared may fill their orbitals differently.", "Relaxing the crystal in its magnetic order failed or led to another order, so its structure is not its own minimum.", "The ground state's band edges weren't searched for again with spin–orbit coupling, so its gap with that may be too wide.", "Beside the open 4f shell of trivalent Ce, the gap in r²SCAN+rVV10 usually opens at the 4f levels, and one of this size was typically a third of HSE06's in our tests."]}, "run_times": {"this_property": ["r²SCAN single point (16 atoms, 24 k-points, spin-polarised, light settings): 7.0 min on 4 vCPUs (AMD EPYC).", "r²SCAN single point with exchange couplings (16 atoms, 30 k-points, spin-polarised): 6.0 min on 32 vCPUs (AMD EPYC).", "UppASD, classical Heisenberg Monte Carlo temperature scan with the model's ground state (4 spins and 136 couplings per cell, supercells of some thousands of spins): 42 s on 16 vCPUs (AMD EPYC).", "Together these used 3.8 vCPU-hours."]}}